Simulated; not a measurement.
{"property": "capture of carriers at a defect's level", "host": "wurtzite GaN", "formula": "GaN", "space_group": "P6_3mc", "defect": "Cd on a site of Ga next to P on a site of N", "symbol": "Cd_Ga–P_N", "level": "(+2/+1)", "series": ["Capture at the levels of Cd_Ga–P_N in wurtzite GaN", "Capture at the (+2/+1) level of Cd_Ga in wurtzite GaN, alone and with a neighbouring defect", "Capture at the (+2/+1) level of P_N in wurtzite GaN, alone and with a neighbouring defect"], "method": "Every value is calculated by DFT, and not measured, in our plane-wave PAW DFT code. Each is under its method's name: the screened hybrid HSE06; DD-r²SCAN, which is r²SCAN with a share of 1/ε∞ = 0.184 of unscreened exact exchange; the middle-range hybrid HISS; or plain r²SCAN, whose gap is too narrow. The cell has 156 sites, on r²SCAN's lattice, with one mean-value k-point and smooth cutoffs centred on 480 eV (HSE06 and HISS) and 510 eV (DD-r²SCAN and r²SCAN). Each charge's start came from a search of many sites, shapes and spins in r²SCAN and HSE06, on an earlier build. HSE06 relaxed those starts. To find two states that a downhill path joins, one charge's structure is then given the other charge and relaxed. Each method relaxed both states at those spins, and followed each along the line through the minima, with closed shells kept unpolarised. Lower electronic states were searched for at both minima's structures, and not at the other points. The points take a looser SCF tolerance than the default, which moved a test's energy by under 0.2 meV. Where the carrier leaves its orbital on the defect, the difference of the two curves is extended as a straight line. Levels have Kumagai and Oba's correction (Phys. Rev. B 89, 195205), and count from that method's own band edges. The ions beyond the cell are added, as a second vibration that a point charge displaces, to the relaxation energies, Huang–Rhys factors, light, barriers and cross-sections. Cross-sections follow Alkauskas, Yan and Van de Walle (Phys. Rev. B 90, 075202), on each method's anharmonic curves. All take HSE06's electron–phonon coupling with the bands within 26 meV of the edge, uncorrected for the cell's charge, and a point charge's Sommerfeld factor at HSE06's harmonic mean mass. That analysis is by our own code. There is no spin–orbit coupling, dispersion term, vibrational entropy or narrowing of the gap by vibrations.", "lab_check": {"result": "This kind missed most of the marks that were set before it was compared with measurements. Only its levels passed. The figures are HSE06's, mostly for Si, Ge and GaN, and no gate oxide or silicon nitride was checked.", "levels": "Passed in HSE06 and DD-r²SCAN, and missed in the other two. 55 of 57 were found, and missed by 0.13 eV on average (10% of the gap), and by up to 0.67. DD-r²SCAN's missed by 0.13, HISS's by 0.18 and r²SCAN's by 0.28. Differences within a host missed by 0.14 eV, which is 90% of their mean size, though those over 0.2 eV had the right sign in 93% of pairs. The only three in oxides (Ga₂O₃ and ZnO) were all about 0.4 eV too shallow (34 to 71% of their depth). HSE06's gaps of GaN and AlN are 8% too narrow, and the other hybrids' 5 to 16% too wide. Oxides' gaps may be further off.", "relaxation_energies": "Missed. 20 were too large by 0.17 eV on average (53% of the measured mean), as an offset and not a factor, and the other hybrids' were larger still. In GaN about 0.07 eV of that comes from how the measured ones are defined. Changes within a host were good to 28%, and those over 0.1 eV had the right sign in 96% of pairs. Ten phonon energies were 37% too low, largely as they leave out the ions beyond the cell.", "light": "Missed. All 16 energies were too low, by 0.45 eV on average (17%; DD-r²SCAN's missed by 12% and HISS's by 11%) and by up to 1.3 in ZnO, though changes over 0.2 eV within a host all had the right sign. Ten widths in GaN were within 11% on average, but their order was unreliable.", "cross_sections": "Missed badly. 30 of 44 got a value. The 16 that release under three times their relaxation energy were off by a median factor of 10, and by up to 10⁵. The other 14 were off by a median factor of about 6,000, and by up to 10¹⁰ or more, nearly all too low, as were all 7 at attractive centres.", "barriers": "Missed. The cross-sections' own had a value for only 11, which missed by 0.02 eV on average, or as much as their size. Of the 16 classical barriers on the curves, 8 were under 0.1 eV, and the rest were 0.12 to 2.3 eV. So a high barrier or a small cross-section here doesn't show that the real capture is slow."}, "known_error": "A random sample, of 69 levels of 25 defects, was repeated in HSE06 in a cell about twice as large, at one k-point. In gaps over 2 eV the levels moved by 0.3% of the gap on average, the relaxation energies by 1.5% of their mean and the barriers by 5% of theirs. In narrower gaps those were 1.3%, 7% and 27%, the last mostly in a few cases. Cross-sections typically moved under twofold, but at worst by over 10⁵ (in Ge). By the later, fuller set of those repeats, about one in nine distances between the minima, and one in seven Huang–Rhys factors, moved by 10% or more. Searching 26 crossings in all coordinates changed their barriers by about 20% of their mean, and lowered 5 by over 0.1 eV. In a small cell, VASP's HSE06 repeated 172 sums of the two relaxation energies to 0.3% of their mean in the wider gaps, and to 0.5% in the narrower. In one more it ended in another electronic state, and was 55% higher. A barrier that rests on an extended curve is rough. Searching 61 defects again, with three times the random moves, found a lower state at 7 of their 183 stable charges (4%).", "definitions": "Q is the mass-weighted distance along the straight line from the higher charge's minimum (x = 0) to the lower's (x = 1). A charge's relaxation energy is its energy at the other's structure above its own minimum. Its phonon energy is from the cell's curvature along Q about that minimum, and its Huang–Rhys factor counts the phonons in its relaxation. A barrier on the curves is the least classical energy at which the two states meet, with the carrier at its band's edge. Tunnelling or a crossing off the line can make a real activation energy far lower, and a repulsive centre's field adds to it. Marcus's is (released − λ)²/4λ, for the mean relaxation energy λ, where the two are within twofold. A capture is inverted if it releases more than the final charge's relaxation energy. Light's energies are vertical ones, between the level and that band's edge. They're given where they lie in the gap and both charges keep the carrier on the defect, and don't show that it glows. A width is at half height, for a Gaussian. It takes one vibration along the line for all those in the cell, and so is narrower than they would give wherever soft and stiff ones both take part. A cross-section is for direct capture by many phonons alone, into one final structure, and is the coefficient over √(3kT/m), with the density-of-states mass. It leaves out capture through excited or hydrogen-like states, other vibrations, Auger capture and light, so a real one can be far larger. The carrier is taken to be in its band, though many oxides trap holes by themselves. A host's atom between the sites, with an empty site beside it, has sometimes just swung aside by about 1 Å, with its bonds whole. A small v is a vacancy.", "notes_with_values_in_HSE06_unless_they_name_another_method": ["Some of these results are doubtful; see the notes after them."], "band_gap_eV": {"HSE06": 3.21, "DD-r²SCAN": 3.69, "HISS": 4.06, "r²SCAN": 2.36}, "level_above_valence_band_eV": {"HSE06": 0.04, "DD-r²SCAN": 0.25, "HISS": 0.28, "r²SCAN": -0.34}, "distance_between_the_minima_u½Å": {"HSE06": 1.81, "DD-r²SCAN": 1.82, "HISS": 1.9, "r²SCAN": 1.32}, "longest_move_of_an_atom_Å": {"HSE06": 0.11, "DD-r²SCAN": 0.12, "HISS": 0.13, "r²SCAN": 0.08}, "part_of_each_relaxation_energy_from_ions_beyond_the_cell_eV": 0.14, "states": [{"charge": 2, "net_spin_μB": 1, "structure_in_HSE06": "One Cd lies on a 4-fold site of Ga, with 3 N at 2.14 Å and 1 P at 2.75 Å. One P lies 0.81 Å from a 4-fold site of N, with 1 N at 1.75 Å and 3 Ga at 2.26 to 2.31 Å. Those two atoms are 2.75 Å apart. Of the host's other atoms, these have drawn apart: Ga–N from 1.95 to 3.04 Å.", "relaxation_is_a_rough_one_from_an_extended_curve_in": "r²SCAN", "relaxation_energy_eV": {"HSE06": 0.44, "DD-r²SCAN": 0.46, "HISS": 0.59, "r²SCAN": 0.26}, "phonon_energy_meV": {"HSE06": 31, "DD-r²SCAN": 32, "HISS": 34, "r²SCAN": 23}, "Huang_Rhys_factor": {"HSE06": 11.0, "DD-r²SCAN": 12.0, "HISS": 15.0, "r²SCAN": 6.7}}, {"charge": 1, "net_spin_μB": 0, "structure_in_HSE06": "One Cd lies on a 4-fold site of Ga, with 3 N at 2.15 Å and 1 P at 2.66 Å. One P lies 0.74 Å from a 4-fold site of N, with 1 N at 1.86 Å, 3 Ga at 2.19 to 2.25 Å and 1 Cd at 2.66 Å. Those two atoms are 2.66 Å apart. Of the host's other atoms, these have drawn apart: Ga–N from 1.95 to 2.87 Å.", "relaxation_energy_eV": {"HSE06": 0.58, "DD-r²SCAN": 0.61, "HISS": 0.69, "r²SCAN": 0.35}, "phonon_energy_meV": {"HSE06": 34, "DD-r²SCAN": 35, "HISS": 36, "r²SCAN": 31}, "Huang_Rhys_factor": {"HSE06": 15.0, "DD-r²SCAN": 15.0, "HISS": 17.0, "r²SCAN": 8.1}}], "electron_capture": {"reaction": "Cd_Ga–P_N(+2) + e⁻ → Cd_Ga–P_N(+1)", "centre": "attractive", "energy_released_eV": {"HSE06": 3.17, "DD-r²SCAN": 3.45, "HISS": 3.78, "r²SCAN": 2.7}, "barrier_rests_on_an_extended_curve_in": "r²SCAN", "barrier_on_the_curves_eV": {"HSE06": "over 2.5", "DD-r²SCAN": "over 2.5", "HISS": "over 2.5", "r²SCAN": "over 2.5"}, "Marcus's_barrier_eV": {"HSE06": "over 2.5", "DD-r²SCAN": "over 2.5", "HISS": "over 2.5", "r²SCAN": "over 2.5"}, "emitted_light_eV": {"HSE06": 2.59, "DD-r²SCAN": 2.83, "HISS": 3.09, "r²SCAN": 2.35}, "its_width_at_0_K_eV": {"HSE06": 0.4, "DD-r²SCAN": 0.41, "HISS": 0.43, "r²SCAN": 0.35}, "doubts_on_the_cross_section": "In HSE06 the capture releases over three times its relaxation energy, where one vibration gives far too little, and other routes usually take over. An attractive centre often captures much faster through its hydrogen-like states.", "direct_multiphonon_cross_section_at_300_K_cm²": {"HSE06": "under 1e-24", "DD-r²SCAN": "under 1e-24", "HISS": "under 1e-24", "r²SCAN": "under 1e-24"}, "in_HSE06": {"coupling_eV_per_u½Å": 0.018, "coupling_taken_at": "Cd_Ga–P_N(+1)", "Sommerfeld_factor_at_300_K": 15.0}}, "hole_capture": {"reaction": "Cd_Ga–P_N(+1) + h⁺ → Cd_Ga–P_N(+2)", "centre": "repulsive", "energy_released_eV": {"HSE06": 0.04, "DD-r²SCAN": 0.25, "HISS": 0.28, "r²SCAN": -0.34}, "barrier_on_the_curves_eV": {"DD-r²SCAN": 0.04, "HISS": 0.05}, "Marcus's_barrier_eV": {"HSE06": 0.11, "DD-r²SCAN": 0.04, "HISS": 0.05, "r²SCAN": 0.34}, "absorbed_light_that_frees_the_carrier_eV": {"HSE06": 0.63, "DD-r²SCAN": 0.86, "HISS": 0.97}, "direct_multiphonon_cross_section_at_300_K_cm²": {"HSE06": 3.3e-18, "DD-r²SCAN": 1e-16, "HISS": 4.7e-17}, "its_range_among_the_hybrids_in_decades": 1.5, "in_HSE06": {"coupling_eV_per_u½Å": 0.069, "coupling_taken_at": "Cd_Ga–P_N(+2)", "Sommerfeld_factor_at_300_K": 0.0056, "coefficient_at_300_K_cm³_per_s": 3.3e-11, "cross_section_cm²": {"150 K": 9.3e-20, "450 K": 1.6e-17}, "its_activation_energy_near_300_K_eV": 0.12}}, "agreement_between_methods": {"the_level_lies": {"in the gap's lower half": "HSE06, DD-r²SCAN and HISS", "outside the gap": "r²SCAN"}, "the_lower_barrier_on_the_curves_is": {"the hole's": "HSE06, DD-r²SCAN, HISS and r²SCAN"}, "the_electron's_capture_is": {"inverted": "HSE06, DD-r²SCAN, HISS and r²SCAN"}, "the_hole's_capture_is": {"not inverted": "HSE06, DD-r²SCAN, HISS and r²SCAN"}, "range_of_λ_among_the_hybrids_as_percent_of_its_mean": 23}, "atoms_in_HSE06": {"orbital_that_takes_the_carrier": "By Löwdin's projections at x = 0.5 and one k-point, which can make like atoms differ, it has 35% on P1 (mostly p), 8% on Ga3 (mostly p), 8% on N5 (mostly p) and 7% on N1 (mostly p), and 6% on the half of the atoms that is furthest from the defect.", "bonds_and_near_distances_that_change_most_Å_from_+2_to_+1": ["Ga3–P1 2.314 → 2.191", "N1–P1 1.750 → 1.860", "Cd1–P1 2.749 → 2.665", "Ga5–N1 2.059 → 2.013", "N1–Ga4 2.043 → 2.005", "Ga6–N5 1.971 → 1.935"], "columns": "atom | place at x = 0, in Å from the defect's middle | move to x = 1, in Å | moments at x = 0 and 1, in μB | Bader charges likewise", "nearest_atoms": ["Cd1 | -1.15 0.61 0.43 | 0.02 0.02 0.01 | 0.03 0.00 | 0.98 0.97", "P1 | 1.15 -0.61 -0.43 | -0.03 0.08 0.05 | 0.36 0.00 | 0.13 -0.29", "N1 | 2.90 -0.52 -0.35 | 0.08 0.03 0.03 | 0.09 0.00 | -1.76 -1.68", "N2 | -2.87 -0.43 -0.29 | 0.01 0.01 0.00 | 0.00 0.00 | -1.62 -1.63", "N3 | -1.12 2.63 -0.30 | -0.01 0.02 0.00 | 0.03 0.00 | -1.62 -1.64", "N4 | -1.12 0.57 2.57 | -0.01 0.01 0.02 | 0.03 0.00 | -1.62 -1.64", "Ga1 | 0.41 -2.50 0.59 | 0.03 0.04 -0.04 | 0.02 0.00 | 1.54 1.53", "Ga2 | 0.42 -0.26 -2.57 | 0.02 -0.05 0.05 | 0.02 0.00 | 1.56 1.55", "Ga3 | 2.29 1.03 0.73 | -0.11 -0.01 0.00 | 0.09 0.00 | 1.54 1.50", "N5 | 0.43 -2.19 -2.86 | 0.00 -0.03 -0.04 | 0.09 0.00 | -1.64 -1.68", "Ga4 | 3.53 -2.28 0.46 | -0.01 0.03 -0.02 | 0.01 0.00 | 1.69 1.69", "Ga5 | 3.53 -0.32 -2.30 | -0.01 -0.01 0.04 | 0.01 0.00 | 1.69 1.69", "Ga6 | 0.44 -2.18 -4.83 | 0.00 -0.01 -0.01 | 0.01 0.00 | 1.69 1.69"]}, "curves_in_HSE06": {"columns": "x | Q in u½Å | the cell's energy in eV above its own minimum, of Cd_Ga–P_N(+2) | of Cd_Ga–P_N(+1). Brackets mark a point that the curve leaves out, as one charge's electrons are changing their state there or before it, and a dash one that wasn't obtained.", "points": ["-2.43 | -4.40 | 2.608 | 4.990", "-1.82 | -3.29 | 1.412 | 3.401", "-1.22 | -2.21 | 0.615 | 2.135", "-0.63 | -1.14 | 0.156 | 1.155", "0.00 | 0.00 | 0.000 | 0.439", "0.25 | 0.45 | 0.023 | 0.248", "0.50 | 0.91 | 0.087 | 0.110", "0.75 | 1.36 | 0.185 | 0.028", "1.00 | 1.81 | 0.301 | 0.000", "1.56 | 2.83 | (0.581) | 0.142", "2.15 | 3.90 | – | 0.605", "2.75 | 4.98 | – | 1.408", "3.35 | 6.08 | – | 2.613"]}, "host_crystal": {"primitive_cell_Å": ["3.1839 0.0000 0.0000", "-1.5920 2.7574 0.0000", "0.0000 0.0000 5.1846"], "supercell_matrix": [[3, -1, 1], [-2, -3, 2], [1, -2, -2]], "nearest_image_Å": 12.6, "means_over_directions_in_r²SCAN": {"optical_permittivity": 5.43, "static_permittivity": 9.95, "mean_longitudinal_optical_phonon_meV": 91}, "masses_of_one_band_and_valley_in_HSE06": {"electron": {"density_of_states": 0.2, "harmonic_mean": 0.2}, "hole": {"density_of_states": 1.4, "harmonic_mean": 0.51}}}, "notes_on_the_results": {"notes_with_values_in_HSE06_unless_they_name_another_method": ["Cd_Ga–P_N(+2) is never the lowest charge (a negative U), by at least 0.65 eV: +4 and 0 are equal at 0.53 eV from the valence band's edge.", "The search for starts, in HSE06 or r²SCAN, met a state well under its own lowest Cd_Ga–P_N(+2), at this charge or another, in which the host had rearranged further or another defect had formed. That state wasn't taken as a start.", "Cd_Ga–P_N(+1) is never the lowest charge (a negative U), by at least 0.16 eV: +4 and 0 are equal at 0.53 eV from the valence band's edge.", "In r²SCAN the search's lowest Cd_Ga–P_N(+1) had a net spin of 2 μB, but that method's values here are at HSE06's spin.", "In r²SCAN the level lies outside the gap, so one of the two charges would give up its carrier to a band."]}, "run_times": ["HSE06 relaxation and search for lower electronic states in our DFT code, 3 runs (156 atoms): 20 to 26 s each on one H100.", "HSE06 in our DFT code: both charges' relaxations, the points of both curves, and the searches for lower electronic states (156 atoms): 162 s on one H100.", "HSE06 relaxation of the perfect supercell, and band edges in the primitive cell, in our DFT code (156 atoms): 19 s on one H200.", "HSE06 electron–phonon couplings with the band edges in our DFT code (156 atoms): 129 s on one H100.", "DD-r²SCAN in our DFT code: both charges' relaxations, the points of both curves, and the searches for lower electronic states (156 atoms): 219 s on one H100.", "DD-r²SCAN relaxation of the perfect supercell, and band edges in the primitive cell, in our DFT code (156 atoms): 17 s on one H200.", "HISS in our DFT code: both charges' relaxations, the points of both curves, and the searches for lower electronic states (156 atoms): 227 s on one H100.", "HISS relaxation of the perfect supercell, and band edges in the primitive cell, in our DFT code (156 atoms): 28 s on one H200.", "r²SCAN in our DFT code: both charges' relaxations, the points of both curves, and the searches for lower electronic states (156 atoms): 857 s on 32 vCPUs (AMD EPYC 9755).", "r²SCAN relaxation of the perfect supercell, and band edges in the primitive cell, in our DFT code (156 atoms): 12 s on one H200."]}